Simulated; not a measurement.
{"formula": "PbTaF7", "space_group": "P2_1/m", "property": "large polarons", "method": {"name": "r²SCAN, by Fröhlich's model and Feynman's solution of it, from the band masses, the Born charges and the vibrations at Γ", "program": "dft", "known_error": "In our tests on six simple semiconductors and halides, the electrons' coupling lay within 20% of the value that follows from measurements in five (listed by Devreese, arXiv:cond-mat/0004497) and was half of it in CuCl (whose measured phonon we took from memory), and holes, edges of d or f bands and compounds of Pb, Bi or Po weren't tested."}, "notes": ["Spin–orbit coupling is left out. Where an edge is made of the levels of Pb or Ta, other than s levels, it can change that carrier's mass severalfold, and the other values change with the mass.", "Masses are in electron masses, at the polar phonons' energy from each band edge, and α is the Fröhlich coupling. The model leaves out short-range forces, which can trap a carrier whatever its α.", "Here k is in the reciprocal vectors of the cell that is given.", "The remaining notes are on the crystal's structure and ground state.", "The gap of a halide in r²SCAN is typically 25 to 35% too narrow, by our tests.", "With spin–orbit coupling a gap in r²SCAN is usually too narrow, so it needn't be nearer the real one than the gap without."], "caution": "Some of these results are doubtful; see the notes after them.", "structure": {"cell": {"a": 4.9, "b": 7.32, "c": 6.79, "beta": 93.92}, "sites": [["Pb", "2e", 0.0147, 0.25, 0.3187], ["Ta", "2e", 0.4639, 0.25, 0.7841], ["F", "2e", 0.1614, 0.25, 0.9488], ["F", "2e", 0.5937, 0.25, 0.5118], ["F", "2e", 0.6381, 0.25, 0.0543], ["F", "4f", 0.1969, 0.0774, 0.6403], ["F", "4f", 0.3264, 0.5303, 0.2097]], "relaxed_in": "r²SCAN", "starting_structure": "a calculated one from the Materials Project"}, "values": {"electron_frohlich_coupling": null, "electron_polaron_binding_meV": null, "electron_polaron_mass_m_e": null, "hole_frohlich_coupling": 12.3, "hole_polaron_binding_meV": null, "hole_polaron_mass_m_e": null, "mean_longitudinal_polar_phonon_meV": 36}, "ground_state": {"method": "r²SCAN", "program": "dft", "energy_above_hull_meV_per_atom": 0, "magnetic_order": "none"}, "notes_on_the_results": {"notes": ["ε∞ is 2.85 and ε₀ is 19.1, and 1/ε∞ − 1/ε₀, as a mean over directions, is 0.298. The longitudinal polar modes that screen most lie between 15 and 80 meV. One mean stands for them only roughly.", "Electrons, at the zone-boundary point k = (0.5, 0, −0.5): the conductivity mass is 4.4, and α uses ⟨√m⟩² = 6.8. Summed over the polar modes, α is 15.94, and with a mean phonon of 37 meV the length √(ħ/2mω) is 3.9 Å. The polaron is bound by 1090 meV, and its mass is 39000. With the band's anisotropy, the coupling is taken to add to the polaron's mass as α = 26.20 would in a round band. By direction and band, the masses run from about 1.5 to 41 or more, so one mass stands for them only roughly. The polaron's binding and mass are unsure, since so strongly coupled a carrier may well trap itself and hop, which a large polaron's model doesn't describe. None of these numbers for the electrons counts as a value, since in r²SCAN another valley at a point near k = (0.35, 0, 0.32), or a flat stretch of the band, lies within 0.05 eV of their edge, and the model leaves that out.", "Holes, at the zone-boundary point k = (0, 0, 0.5): the conductivity mass is 3.1, and α uses ⟨√m⟩² = 3.9. Summed over the polar modes, α is 12.34, and with a mean phonon of 36 meV the length √(ħ/2mω) is 5.2 Å. The polaron is bound by 685 meV, and its mass is 4700. With the band's anisotropy, the coupling is taken to add to the polaron's mass as α = 17.24 would in a round band. By direction and band, the masses run from about 1.3 to 12 or more, so one mass stands for them only roughly. The polaron's binding and mass count as no value, since so strongly coupled a carrier may well trap itself and hop, which a large polaron's model doesn't describe."]}, "run_times": {"this_property": ["r²SCAN DFPT Γ-point phonons, permittivity and Born charges with their ground state (18 atoms, 40 k-points, further k-points of its own for the field's response): 39 s on 16 vCPUs (AMD EPYC).", "r²SCAN single point with band energies, 2 runs (18 atoms, 40 k-points, bands at 105 k-points): 10 to 13 s each on 16 vCPUs (AMD EPYC).", "r²SCAN single point with band energies (18 atoms, 40 k-points, bands at 11 k-points): 12 s on 4 vCPUs (AMD EPYC).", "Together these used 17 vCPU-minutes."]}}